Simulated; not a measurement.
{"series": "A molecule breaks one of a surface atom's bonds (the etchant: Cl₂; the proton's relay: none; the atom's end groups: F; the atom's bonds to the solid: 3; the kind of bond: one to the solid)", "what_changes": "the surface and its site", "about": "These values are gathered from the members' own records, and the series may have further members that aren't given here. A pair of members is compared in the methods that have both. The methods disagree on it if two put it in opposite orders, each by more than any stated margin, and it's otherwise too close to tell if one is within that margin. Signs are counted likewise. A percentage is null where the mean size is within the margin. Agreement between methods doesn't show that they're right.", "quantities": [{"quantity": "the adsorption energy, in eV", "methods_and_checks": ["Plane-wave PAW DFT on slabs in the DFT code, with no zero-point terms. A learned potential proposed the structures, r²SCAN+rVV10 converged them, and any other method is a single point on those. Where 17 saddles from the same search were set against experiments, mostly for small molecules on silicon and metals, r²SCAN+rVV10's energy from the gas was off by 0.38 eV on average (70% of their mean size), and too low in 16. Against seven measured activation energies of eliminations from silanes, halodisilanes and germanes in the gas, r²SCAN+rVV10 with zero-point terms was off by 0.18 eV on average (8%), and missed our mark on the changes between like reactions (0.28 eV off, or about 100% of their mean size). On those molecules ωB97M-V (7%) and CCSD(T) (5%) met our marks. The highest step of one atom's removal didn't predict the measured activation energies of eight whole etches of Si and SiO₂, and missed our mark. Three of those, all by halogens or their atoms, had a stage for which no path to a stable product was found, and the other five were off by 0.8 eV on average (about 80%). RPBE has no dispersion term, so can put a state that dispersion binds, as it does a large adsorbed molecule, far too high. The methods' agreement is therefore also counted without it. A value “on a cluster” is a hybrid's on the slab, corrected to the named method on a cluster that is cut from it, and so isn't independent of that hybrid's."], "members": [{"member": "Ge(110), with one F on each top Ge atom; site 1; (*Ge)(*GeF)₂GeF; bond to *GeF (a chain bond)", "note": "Its own record lists a doubt.", "r²SCAN+rVV10": -0.36, "HSE06-D3(BJ)": -0.28, "rev-vdW-DF2": -0.26, "RPBE": 0.25, "ωB97M-V on a cluster": -0.32}, {"member": "amorphous SiO₂ with 4.1 F per nm²; site 1; (*O)₃SiF; bond to *O (a back bond)", "note": "Its own record lists a doubt.", "r²SCAN+rVV10": -0.37, "CCSD(T) on a cluster": -0.36, "HSE06-D3(BJ)": -0.39, "rev-vdW-DF2": -0.3, "RPBE": 0.38, "ωB97M-V": -0.38}], "agreement": {"margin": 0.03, "all methods but RPBE and ωB97M-V on a cluster and CCSD(T) on a cluster": {"on_each_member's_sign": {"agree": 2, "disagree": 0}, "on_each_pair's_order": {"agree": 0, "disagree": 0, "too_close_to_tell": 1}}, "all methods": {"on_each_member's_sign": {"agree": 0, "disagree": 2}, "on_each_pair's_order": {"agree": 0, "disagree": 1}}, "HSE06-D3(BJ) against r²SCAN+rVV10": {"on_each_member's_sign": {"agree": 2, "disagree": 0}, "on_each_pair's_order": {"agree": 0, "disagree": 0, "too_close_to_tell": 1}, "mean_difference": 0.03, "mean_absolute_difference_as_percent_of_the_mean_size": 13.7, "mean_absolute_difference_in_changes_between_members_as_percent_of_their_mean_size": null}, "rev-vdW-DF2 against r²SCAN+rVV10": {"on_each_member's_sign": {"agree": 2, "disagree": 0}, "on_each_pair's_order": {"agree": 0, "disagree": 0, "too_close_to_tell": 1}, "mean_difference": 0.085, "mean_absolute_difference_as_percent_of_the_mean_size": 23.3, "mean_absolute_difference_in_changes_between_members_as_percent_of_their_mean_size": null}, "RPBE against r²SCAN+rVV10": {"on_each_member's_sign": {"agree": 0, "disagree": 2}, "on_each_pair's_order": {"agree": 0, "disagree": 0, "too_close_to_tell": 1}, "mean_difference": 0.68, "mean_absolute_difference_as_percent_of_the_mean_size": 186.3, "mean_absolute_difference_in_changes_between_members_as_percent_of_their_mean_size": null}}}, {"quantity": "the reaction energy, in eV", "methods_and_checks": [{"for": ["Ge(110), with one F on each top Ge atom; site 1; (*Ge)(*GeF)₂GeF; bond to *GeF (a chain bond)", "amorphous SiO₂ with 4.1 F per nm²; site 1; (*O)₃SiF; bond to *O (a back bond)"], "about": "Plane-wave PAW DFT on slabs in the DFT code, with no zero-point terms. A learned potential proposed the structures, r²SCAN+rVV10 converged them, and any other method is a single point on those. Where 17 saddles from the same search were set against experiments, mostly for small molecules on silicon and metals, r²SCAN+rVV10's energy from the gas was off by 0.38 eV on average (70% of their mean size), and too low in 16. Against seven measured activation energies of eliminations from silanes, halodisilanes and germanes in the gas, r²SCAN+rVV10 with zero-point terms was off by 0.18 eV on average (8%), and missed our mark on the changes between like reactions (0.28 eV off, or about 100% of their mean size). On those molecules ωB97M-V (7%) and CCSD(T) (5%) met our marks. The highest step of one atom's removal didn't predict the measured activation energies of eight whole etches of Si and SiO₂, and missed our mark. Three of those, all by halogens or their atoms, had a stage for which no path to a stable product was found, and the other five were off by 0.8 eV on average (about 80%). RPBE has no dispersion term, so can put a state that dispersion binds, as it does a large adsorbed molecule, far too high. The methods' agreement is therefore also counted without it. A value “on a cluster” is a hybrid's on the slab, corrected to the named method on a cluster that is cut from it, and so isn't independent of that hybrid's."}, {"for": ["Ge(111), with one F on each top Ge atom; site 1; (*Ge)₃GeF; bond to *Ge (a back bond)"], "about": "Plane-wave PAW DFT on slabs in the DFT code, with no zero-point terms. A learned potential proposed the structures, r²SCAN+rVV10 converged them, and any other method is a single point on those. Where 17 saddles from the same search were set against experiments, mostly for small molecules on silicon and metals, r²SCAN+rVV10's energy from the gas was off by 0.38 eV on average (70% of their mean size), and too low in 16. Against seven measured activation energies of eliminations from silanes, halodisilanes and germanes in the gas, r²SCAN+rVV10 with zero-point terms was off by 0.18 eV on average (8%), and missed our mark on the changes between like reactions (0.28 eV off, or about 100% of their mean size). On those molecules ωB97M-V (7%) and CCSD(T) (5%) met our marks. The highest step of one atom's removal didn't predict the measured activation energies of eight whole etches of Si and SiO₂, and missed our mark. Three of those, all by halogens or their atoms, had a stage for which no path to a stable product was found, and the other five were off by 0.8 eV on average (about 80%). RPBE has no dispersion term, so can put a state that dispersion binds, as it does a large adsorbed molecule, far too high. The methods' agreement is therefore also counted without it."}], "members": [{"member": "Ge(110), with one F on each top Ge atom; site 1; (*Ge)(*GeF)₂GeF; bond to *GeF (a chain bond)", "note": "Its own record lists a doubt. It's to the lowest product found. The path's own is -1.87 eV in r²SCAN+rVV10. The lowest product also has Ge57–F73 formed, which its energy includes.", "r²SCAN+rVV10": -2.13, "HSE06-D3(BJ)": -1.91, "rev-vdW-DF2": -1.68, "RPBE": -0.55, "ωB97M-V on a cluster": -2.09}, {"member": "Ge(111), with one F on each top Ge atom; site 1; (*Ge)₃GeF; bond to *Ge (a back bond)", "note": "Its own record lists a doubt. A search for the etchant's first reaction there has a record of its own. It's to the lowest product found. In the lowest product Cl74 bridges Ge39 and Ge46, which the equation doesn't show. In the lowest product one of the etchant's atoms bridges two others.", "r²SCAN+rVV10": -0.66, "HSE06-D3(BJ)": -0.36, "rev-vdW-DF2": -0.44, "RPBE": 0.52, "ωB97M-V": -0.43}, {"member": "amorphous SiO₂ with 4.1 F per nm²; site 1; (*O)₃SiF; bond to *O (a back bond)", "note": "Its own record lists a doubt. It's to the lowest product found, which is at another bond or site than the path. The path's own is +0.28 eV in r²SCAN+rVV10.", "r²SCAN+rVV10": 0.1, "CCSD(T) on a cluster": 0.17, "HSE06-D3(BJ)": 0.06, "rev-vdW-DF2": 0.07, "RPBE": 0.31, "ωB97M-V": 0.12}], "agreement": {"margin": 0.03, "all methods but RPBE and ωB97M-V on a cluster and CCSD(T) on a cluster": {"on_each_member's_sign": {"agree": 3, "disagree": 0}, "on_each_pair's_order": {"agree": 3, "disagree": 0}}, "all methods": {"on_each_member's_sign": {"agree": 2, "disagree": 1}, "on_each_pair's_order": {"agree": 2, "disagree": 1}}, "HSE06-D3(BJ) against r²SCAN+rVV10": {"on_each_member's_sign": {"agree": 3, "disagree": 0}, "on_each_pair's_order": {"agree": 3, "disagree": 0}, "mean_difference": 0.16, "mean_absolute_difference_as_percent_of_the_mean_size": 19.4, "mean_absolute_difference_in_changes_between_members_as_percent_of_their_mean_size": 15.2}, "rev-vdW-DF2 against r²SCAN+rVV10": {"on_each_member's_sign": {"agree": 3, "disagree": 0}, "on_each_pair's_order": {"agree": 3, "disagree": 0}, "mean_difference": 0.213, "mean_absolute_difference_as_percent_of_the_mean_size": 24.2, "mean_absolute_difference_in_changes_between_members_as_percent_of_their_mean_size": 21.5}, "ωB97M-V against r²SCAN+rVV10": {"on_each_member's_sign": {"agree": 2, "disagree": 0}, "on_each_pair's_order": {"agree": 1, "disagree": 0}, "mean_difference": 0.125, "mean_absolute_difference_as_percent_of_the_mean_size": 32.9, "mean_absolute_difference_in_changes_between_members_as_percent_of_their_mean_size": 27.6}, "RPBE against r²SCAN+rVV10": {"on_each_member's_sign": {"agree": 2, "disagree": 1}, "on_each_pair's_order": {"agree": 2, "disagree": 1}, "mean_difference": 0.99, "mean_absolute_difference_as_percent_of_the_mean_size": 102.8, "mean_absolute_difference_in_changes_between_members_as_percent_of_their_mean_size": 61.4}}}]}